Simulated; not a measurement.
{"formula": "HgZnSe2", "space_group": "I-42d", "property": "point defect", "of": {"defect": "Se on Zn's site"}, "method": {"name": "HSE06 supercell at one k-point, with the atoms held where r²SCAN+rVV10 left them after a search in PBEsol, and corrected for its size", "program": "VASP 6.6.1, with our DFT code for the band gap and the permittivities, and pydefect 0.10.1 for the correction"}, "notes": ["Only the nearest neighbours are listed, so longer bonds may be left out."], "caution": "Some of these results are doubtful; see the notes after them.", "values": {"host_band_gap_eV": 1.0, "stable_charges": [2, 1, 0], "further_charges_may_be_stable": true, "transition_levels": [{"charges": "+2/+1", "above_valence_band_eV": 0.27, "below_conduction_band_eV": 0.73}, {"charges": "+1/0", "above_valence_band_eV": 0.43, "below_conduction_band_eV": 0.58}]}, "structure": {"cell": {"a": 5.914, "c": 11.631}, "sites": [["Hg", "4a", 0, 0, 0], ["Zn", "4b", 0, 0, 0.5], ["Se", "8d", 0.2815, 0.25, 0.125]], "relaxed_in": "r²SCAN+rVV10", "starting_structure": "a calculated one from the Alexandria database"}, "ground_state": {"method": "r²SCAN+rVV10", "program": "our DFT code", "energy_above_hull_meV_per_atom": 17, "magnetic_order": "none"}, "notes_on_the_results": {"notes": ["Charges from +4 to 0 were calculated, in a supercell of 48 atoms whose images lie 11.0 Å apart. There, at one mean-value k-point, away from Γ, VASP relaxed 19 defect structures with PBEsol, and then, with r²SCAN+rVV10, the best at each charge that the defect held. A relaxation stops, often at its first step in the second functional, once it is predicted to gain under 4 meV more in the first or 8 meV in the second, and that gain is counted. One that runs out of steps may have up to 50 meV left. The size correction (after Kumagai and Oba) uses a static permittivity of 14.5 to 17.3 by axis, from our DFT code's perturbation theory with r²SCAN. That functional gives this crystal a direct gap of only 0.48 eV, so the permittivity is a rough one, from a coarse k-mesh that avoids the points of high symmetry.", "VASP then ran HSE06 on four of the defect's structures and on the perfect cell, with the atoms held. Those are the states that were stable in r²SCAN or might become so, and the hybrid hasn't tested any other charge. The valence-band top is the perfect cell's highest level, moved by r²SCAN's step from its k-point to the true top, and the gap of 1.0 eV is HSE06's by our DFT code. These values leave out spin–orbit coupling, which narrows the ground state's gap by 0.08 eV.", "As the Fermi level rises through the gap, the defect's charge goes from +2 to +1, then 0. (+2/+1) lies 0.27 eV above the valence-band top and 0.73 eV below the conduction-band bottom. (+1/0) lies 0.43 eV above the valence-band top and 0.58 eV below the conduction-band bottom. No negative state was found to be stable in the gap.", "Counting from the valence-band top, the study from r²SCAN+rVV10's energies, in the same gap, has (+2/+1) at 0.21 eV; (+1/0) at 0.42 eV.", "At a charge of +2, it has 4 Se at 2.52 to 2.60 Å, where Zn had 4 Se at 2.44 Å. At a charge of +1, with one unpaired electron and 80% of the atoms' spin on two Se, it has 4 Se at 2.54 to 3.02 Å, where Zn had 4 Se at 2.44 Å, and lies 0.6 Å off the site. At a charge of 0, it has 3 Se at 2.52 to 2.60 Å, where Zn had 4 Se at 2.44 Å (of which 1 Se is now 3.35 Å away), and lies 1.0 Å off the site.", "No run was made at a negative charge, since the search stops where PBEsol shows no level of the defect's own for more electrons, so such a state isn't ruled out. That near the valence-band top, and at so high a charge, (+2/+1) may not lie in the gap at all, given the error of the correction for the cell's size.", "The charge +1 is stable by only 0.08 eV, which is within this method's error, so it may not be stable at all.", "The remaining notes are on the crystal's structure and ground state.", "Only estimates put some other structures of this formula higher, so one may still be lower. They rest partly on a stored DFT result in our DFT code's r²SCAN, shifted by a fit to the scale of our DFT code's r²SCAN+rVV10, and partly on a structure that a learned potential relaxed, and DFT didn't.", "In r²SCAN+rVV10, a gap as narrow as this crystal's is often half the real one, or less."], "on_the_method": {"known_error": "This sort of defect wasn't checked systematically, but donors' levels deeper than 0.1 eV were 0.3 eV from measured ones on average, and anion vacancies' 0.5 eV."}}, "run_times": {"this_property": ["Our DFT code, r²SCAN single point, 2 runs (8 atoms): 8 s (75 k-points) and 15 s (200 k-points) on 4 vCPUs (AMD EPYC).", "Our DFT code, r²SCAN single point with band energies, 2 runs (8 atoms, 147 k-points): 8 s (bands at 3 k-points) and 23 s (bands at 70 k-points) on 4 vCPUs (AMD EPYC).", "Our DFT code, HSE06 single point (8 atoms, 75 k-points): 44 s on 16 vCPUs (Intel Xeon).", "Our DFT code, r²SCAN single point with band energies (8 atoms, 5×5×5 k-mesh, bands at 4 k-points): 14 s on 4 vCPUs (Intel Xeon).", "Our DFT code, r²SCAN DFPT permittivity and Born charges with their ground state (8 atoms, 75 k-points): 23 min on 4 vCPUs (Intel Xeon).", "Our DFT code, r²SCAN DFPT Γ-point phonons with their ground state (8 atoms, 75 k-points): 12 min on 16 vCPUs (Intel Xeon).", "pydefect, finite-size charge corrections, 26 runs: 2 to 6 s each on 4 vCPUs (AMD EPYC), summing to 63 s.", "Its runs, timed or not, include those on the perfect crystal, and the semilocal search for the defect's structures."]}}